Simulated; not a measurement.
{"series": "dissociative adsorption, as the reaction changes (crystal: Si₀.₇₅Ge₀.₂₅; face: (001)-2×1; cover of the other sites: none; strain: that of growth on Si; at the two atoms of one dimer (bare Si and bare Ge))", "what_changes": "the reaction", "about": "These values are gathered from the members' own records, and the series may have further members that aren't given here. A pair of members is compared in the methods that have both. The methods disagree on it if two put it in opposite orders, each by more than any stated margin, and it's otherwise too close to tell if one is within that margin. Signs are counted likewise. A percentage is null where the mean size is within the margin. Agreement between methods doesn't show that they're right.", "quantities": [{"quantity": "the barrier from the lowest earlier minimum on the surface to the saddle, in eV", "methods_and_checks": ["Plane-wave PAW DFT on slabs in the DFT code, with no zero-point terms. A learned potential proposed the structures, r²SCAN+rVV10 converged them, and any other method is a single point on those. This sort of step missed our check against measurements. Against 3 measured activation energies of hydrides' and HCl's sticking on Si(001) and Ge(001), with zero-point terms added and the lowest of our mechanisms for each, r²SCAN+rVV10 was off by 0.33 eV on average (98% of their mean size), and too low in each. On the same structures the error was 0.26 eV (77%) in HSE06-D3(BJ), 0.21 eV (62%) in rev-vdW-DF2, 0.19 eV (57%) in RPBE. An apparent activation energy of sticking is only a rough measure of the saddle's energy from the gas. RPBE has no dispersion term, so can put a state that dispersion binds, as it does a large adsorbed molecule, far too high. The methods' agreement is therefore also counted without it."], "members": [{"member": "AsH₃(g) → AsH₂* + H*", "note": "Its own record lists a doubt. Its reaction energy is for the product in which AsH₂ goes to the Ge atom and H to the Si atom, and its other values are for a path on which AsH₂ goes to the Si atom and H to the Ge atom.", "r²SCAN+rVV10": 0.71, "HSE06-D3(BJ)": 0.82, "rev-vdW-DF2": 0.71, "RPBE": 0.69}, {"member": "BH₃(g) → BH₂* + H*", "note": "Its own record lists a doubt. In its lowest product a fragment is also bonded to a further atom of the surface, and other members may have missed such a form.", "r²SCAN+rVV10": 0.13, "HSE06-D3(BJ)": 0.14, "rev-vdW-DF2": 0.14, "RPBE": 0.15}, {"member": "GeH₄(g) → GeH₃* + H*", "note": "Its own record lists a doubt.", "r²SCAN+rVV10": 0.42, "HSE06-D3(BJ)": 0.47, "rev-vdW-DF2": 0.4, "RPBE": 0.32}, {"member": "PH₃(g) → PH₂* + H*", "r²SCAN+rVV10": 0.88, "HSE06-D3(BJ)": 1.0, "rev-vdW-DF2": 0.88, "RPBE": 0.87}, {"member": "SiH₂Cl₂(g) → SiHCl₂* + H*", "r²SCAN+rVV10": 0.43, "HSE06-D3(BJ)": 0.49, "rev-vdW-DF2": 0.51, "RPBE": 0.49}, {"member": "SiH₃CH₃(g) → SiH₂CH₃* + H*", "r²SCAN+rVV10": 0.47, "HSE06-D3(BJ)": 0.56, "rev-vdW-DF2": 0.56, "RPBE": 0.4}, {"member": "SiH₄(g) → SiH₃* + H*", "r²SCAN+rVV10": 0.4, "HSE06-D3(BJ)": 0.48, "rev-vdW-DF2": 0.48, "RPBE": 0.32}, {"member": "Si₂H₆(g) → Si₂H₅* + H*", "note": "Its own record lists a doubt.", "r²SCAN+rVV10": 0.28, "HSE06-D3(BJ)": 0.35, "rev-vdW-DF2": 0.38, "RPBE": 0.32}], "agreement": {"margin": 0.03, "all methods but RPBE": {"on_each_member's_sign": {"agree": 8, "disagree": 0}, "on_each_pair's_order": {"agree": 24, "disagree": 0, "too_close_to_tell": 4}}, "all methods": {"on_each_member's_sign": {"agree": 8, "disagree": 0}, "on_each_pair's_order": {"agree": 22, "disagree": 1, "too_close_to_tell": 5}}, "HSE06-D3(BJ) against r²SCAN+rVV10": {"on_each_member's_sign": {"agree": 8, "disagree": 0}, "on_each_pair's_order": {"agree": 25, "disagree": 0, "too_close_to_tell": 3}, "mean_difference": 0.0737, "mean_absolute_difference_as_percent_of_the_mean_size": 15.9, "mean_absolute_difference_in_changes_between_members_as_percent_of_their_mean_size": 15.4}, "rev-vdW-DF2 against r²SCAN+rVV10": {"on_each_member's_sign": {"agree": 8, "disagree": 0}, "on_each_pair's_order": {"agree": 24, "disagree": 0, "too_close_to_tell": 4}, "mean_difference": 0.0425, "mean_absolute_difference_as_percent_of_the_mean_size": 10.2, "mean_absolute_difference_in_changes_between_members_as_percent_of_their_mean_size": 21.0}, "RPBE against r²SCAN+rVV10": {"on_each_member's_sign": {"agree": 8, "disagree": 0}, "on_each_pair's_order": {"agree": 22, "disagree": 1, "too_close_to_tell": 5}, "mean_difference": -0.02, "mean_absolute_difference_as_percent_of_the_mean_size": 10.8, "mean_absolute_difference_in_changes_between_members_as_percent_of_their_mean_size": 26.2}}}, {"quantity": "the largest rise on the whole way from the reactants to the products, any desorption included, in eV", "methods_and_checks": ["Plane-wave PAW DFT on slabs in the DFT code, with no zero-point terms. A learned potential proposed the structures, r²SCAN+rVV10 converged them, and any other method is a single point on those. This sort of step missed our check against measurements. Against 3 measured activation energies of hydrides' and HCl's sticking on Si(001) and Ge(001), with zero-point terms added and the lowest of our mechanisms for each, r²SCAN+rVV10 was off by 0.33 eV on average (98% of their mean size), and too low in each. On the same structures the error was 0.26 eV (77%) in HSE06-D3(BJ), 0.21 eV (62%) in rev-vdW-DF2, 0.19 eV (57%) in RPBE. An apparent activation energy of sticking is only a rough measure of the saddle's energy from the gas. RPBE has no dispersion term, so can put a state that dispersion binds, as it does a large adsorbed molecule, far too high. The methods' agreement is therefore also counted without it."], "members": [{"member": "AsH₃(g) → AsH₂* + H*", "note": "Its own record lists a doubt. Its reaction energy is for the product in which AsH₂ goes to the Ge atom and H to the Si atom, and its other values are for a path on which AsH₂ goes to the Si atom and H to the Ge atom.", "r²SCAN+rVV10": 0.71, "HSE06-D3(BJ)": 0.82, "rev-vdW-DF2": 0.71, "RPBE": 0.69}, {"member": "BH₃(g) → BH₂* + H*", "note": "Its own record lists a doubt. In its lowest product a fragment is also bonded to a further atom of the surface, and other members may have missed such a form.", "r²SCAN+rVV10": 0.13, "HSE06-D3(BJ)": 0.14, "rev-vdW-DF2": 0.14, "RPBE": 0.15}, {"member": "GeH₄(g) → GeH₃* + H*", "note": "Its own record lists a doubt.", "r²SCAN+rVV10": 0.42, "HSE06-D3(BJ)": 0.47, "rev-vdW-DF2": 0.4, "RPBE": 0.4}, {"member": "PH₃(g) → PH₂* + H*", "r²SCAN+rVV10": 0.88, "HSE06-D3(BJ)": 1.0, "rev-vdW-DF2": 0.88, "RPBE": 0.87}, {"member": "SiH₂Cl₂(g) → SiHCl₂* + H*", "r²SCAN+rVV10": 0.43, "HSE06-D3(BJ)": 0.49, "rev-vdW-DF2": 0.51, "RPBE": 0.67}, {"member": "SiH₃CH₃(g) → SiH₂CH₃* + H*", "r²SCAN+rVV10": 0.47, "HSE06-D3(BJ)": 0.56, "rev-vdW-DF2": 0.56, "RPBE": 0.47}, {"member": "SiH₄(g) → SiH₃* + H*", "r²SCAN+rVV10": 0.4, "HSE06-D3(BJ)": 0.48, "rev-vdW-DF2": 0.48, "RPBE": 0.5}, {"member": "Si₂H₆(g) → Si₂H₅* + H*", "note": "Its own record lists a doubt.", "r²SCAN+rVV10": 0.28, "HSE06-D3(BJ)": 0.35, "rev-vdW-DF2": 0.38, "RPBE": 0.46}], "agreement": {"margin": 0.03, "all methods but RPBE": {"on_each_member's_sign": {"agree": 8, "disagree": 0}, "on_each_pair's_order": {"agree": 24, "disagree": 0, "too_close_to_tell": 4}}, "all methods": {"on_each_member's_sign": {"agree": 8, "disagree": 0}, "on_each_pair's_order": {"agree": 20, "disagree": 2, "too_close_to_tell": 6}}, "HSE06-D3(BJ) against r²SCAN+rVV10": {"on_each_member's_sign": {"agree": 8, "disagree": 0}, "on_each_pair's_order": {"agree": 25, "disagree": 0, "too_close_to_tell": 3}, "mean_difference": 0.0737, "mean_absolute_difference_as_percent_of_the_mean_size": 15.9, "mean_absolute_difference_in_changes_between_members_as_percent_of_their_mean_size": 15.4}, "rev-vdW-DF2 against r²SCAN+rVV10": {"on_each_member's_sign": {"agree": 8, "disagree": 0}, "on_each_pair's_order": {"agree": 24, "disagree": 0, "too_close_to_tell": 4}, "mean_difference": 0.0425, "mean_absolute_difference_as_percent_of_the_mean_size": 10.2, "mean_absolute_difference_in_changes_between_members_as_percent_of_their_mean_size": 21.0}, "RPBE against r²SCAN+rVV10": {"on_each_member's_sign": {"agree": 8, "disagree": 0}, "on_each_pair's_order": {"agree": 20, "disagree": 2, "too_close_to_tell": 6}, "mean_difference": 0.0612, "mean_absolute_difference_as_percent_of_the_mean_size": 15.9, "mean_absolute_difference_in_changes_between_members_as_percent_of_their_mean_size": 41.6}}}, {"quantity": "the saddle's energy from the gas, in eV", "methods_and_checks": ["Plane-wave PAW DFT on slabs in the DFT code, with no zero-point terms. A learned potential proposed the structures, r²SCAN+rVV10 converged them, and any other method is a single point on those. This sort of step missed our check against measurements. Against 3 measured activation energies of hydrides' and HCl's sticking on Si(001) and Ge(001), with zero-point terms added and the lowest of our mechanisms for each, r²SCAN+rVV10 was off by 0.33 eV on average (98% of their mean size), and too low in each. On the same structures the error was 0.26 eV (77%) in HSE06-D3(BJ), 0.21 eV (62%) in rev-vdW-DF2, 0.19 eV (57%) in RPBE. An apparent activation energy of sticking is only a rough measure of the saddle's energy from the gas. RPBE has no dispersion term, so can put a state that dispersion binds, as it does a large adsorbed molecule, far too high. The methods' agreement is therefore also counted without it."], "members": [{"member": "AsH₃(g) → AsH₂* + H*", "note": "Its own record lists a doubt. Its reaction energy is for the product in which AsH₂ goes to the Ge atom and H to the Si atom, and its other values are for a path on which AsH₂ goes to the Si atom and H to the Ge atom.", "r²SCAN+rVV10": -0.3, "HSE06-D3(BJ)": -0.37, "rev-vdW-DF2": -0.12, "RPBE": 0.3}, {"member": "BH₃(g) → BH₂* + H*", "note": "Its own record lists a doubt. In its lowest product a fragment is also bonded to a further atom of the surface, and other members may have missed such a form.", "r²SCAN+rVV10": -1.71, "HSE06-D3(BJ)": -1.66, "rev-vdW-DF2": -1.44, "RPBE": -1.11}, {"member": "GeH₄(g) → GeH₃* + H*", "note": "Its own record lists a doubt.", "r²SCAN+rVV10": -0.07, "HSE06-D3(BJ)": -0.13, "rev-vdW-DF2": -0.03, "RPBE": 0.4}, {"member": "PH₃(g) → PH₂* + H*", "r²SCAN+rVV10": -0.43, "HSE06-D3(BJ)": -0.41, "rev-vdW-DF2": -0.23, "RPBE": 0.19}, {"member": "SiH₂Cl₂(g) → SiHCl₂* + H*", "r²SCAN+rVV10": -0.05, "HSE06-D3(BJ)": -0.15, "rev-vdW-DF2": 0.05, "RPBE": 0.67}, {"member": "SiH₃CH₃(g) → SiH₂CH₃* + H*", "r²SCAN+rVV10": -0.18, "HSE06-D3(BJ)": -0.22, "rev-vdW-DF2": -0.01, "RPBE": 0.47}, {"member": "SiH₄(g) → SiH₃* + H*", "r²SCAN+rVV10": -0.05, "HSE06-D3(BJ)": -0.09, "rev-vdW-DF2": 0.1, "RPBE": 0.5}, {"member": "Si₂H₆(g) → Si₂H₅* + H*", "note": "Its own record lists a doubt.", "r²SCAN+rVV10": -0.36, "HSE06-D3(BJ)": -0.48, "rev-vdW-DF2": -0.21, "RPBE": 0.46}], "agreement": {"margin": 0.03, "all methods but RPBE": {"on_each_member's_sign": {"agree": 4, "disagree": 2, "too_close_to_tell": 2}, "on_each_pair's_order": {"agree": 23, "disagree": 1, "too_close_to_tell": 4}}, "all methods": {"on_each_member's_sign": {"agree": 1, "disagree": 7}, "on_each_pair's_order": {"agree": 19, "disagree": 5, "too_close_to_tell": 4}}, "HSE06-D3(BJ) against r²SCAN+rVV10": {"on_each_member's_sign": {"agree": 8, "disagree": 0}, "on_each_pair's_order": {"agree": 24, "disagree": 1, "too_close_to_tell": 3}, "mean_difference": -0.045, "mean_absolute_difference_as_percent_of_the_mean_size": 15.9, "mean_absolute_difference_in_changes_between_members_as_percent_of_their_mean_size": 13.1}, "rev-vdW-DF2 against r²SCAN+rVV10": {"on_each_member's_sign": {"agree": 4, "disagree": 2, "too_close_to_tell": 2}, "on_each_pair's_order": {"agree": 23, "disagree": 0, "too_close_to_tell": 5}, "mean_difference": 0.158, "mean_absolute_difference_as_percent_of_the_mean_size": 40.0, "mean_absolute_difference_in_changes_between_members_as_percent_of_their_mean_size": 15.3}, "RPBE against r²SCAN+rVV10": {"on_each_member's_sign": {"agree": 1, "disagree": 7}, "on_each_pair's_order": {"agree": 20, "disagree": 3, "too_close_to_tell": 5}, "mean_difference": 0.629, "mean_absolute_difference_as_percent_of_the_mean_size": 159.7, "mean_absolute_difference_in_changes_between_members_as_percent_of_their_mean_size": 23.9}}}, {"quantity": "the adsorption energy, in eV", "methods_and_checks": ["Plane-wave PAW DFT on slabs in the DFT code, with no zero-point terms. A learned potential proposed the structures, r²SCAN+rVV10 converged them, and any other method is a single point on those. This sort of step missed our check against measurements. Against 3 measured activation energies of hydrides' and HCl's sticking on Si(001) and Ge(001), with zero-point terms added and the lowest of our mechanisms for each, r²SCAN+rVV10 was off by 0.33 eV on average (98% of their mean size), and too low in each. On the same structures the error was 0.26 eV (77%) in HSE06-D3(BJ), 0.21 eV (62%) in rev-vdW-DF2, 0.19 eV (57%) in RPBE. An apparent activation energy of sticking is only a rough measure of the saddle's energy from the gas. RPBE has no dispersion term, so can put a state that dispersion binds, as it does a large adsorbed molecule, far too high. The methods' agreement is therefore also counted without it."], "members": [{"member": "AsH₃(g) → AsH₂* + H*", "note": "Its own record lists a doubt. Its reaction energy is for the product in which AsH₂ goes to the Ge atom and H to the Si atom, and its other values are for a path on which AsH₂ goes to the Si atom and H to the Ge atom.", "r²SCAN+rVV10": -1.01, "HSE06-D3(BJ)": -1.19, "rev-vdW-DF2": -0.83, "RPBE": -0.39}, {"member": "BH₃(g) → BH₂* + H*", "note": "Its own record lists a doubt. In its lowest product a fragment is also bonded to a further atom of the surface, and other members may have missed such a form.", "r²SCAN+rVV10": -1.84, "HSE06-D3(BJ)": -1.8, "rev-vdW-DF2": -1.58, "RPBE": -1.26}, {"member": "GeH₄(g) → GeH₃* + H*", "note": "Its own record lists a doubt.", "r²SCAN+rVV10": -0.49, "HSE06-D3(BJ)": -0.6, "rev-vdW-DF2": -0.42, "RPBE": 0.08}, {"member": "PH₃(g) → PH₂* + H*", "r²SCAN+rVV10": -1.3, "HSE06-D3(BJ)": -1.41, "rev-vdW-DF2": -1.11, "RPBE": -0.67}, {"member": "SiH₂Cl₂(g) → SiHCl₂* + H*", "r²SCAN+rVV10": -0.48, "HSE06-D3(BJ)": -0.64, "rev-vdW-DF2": -0.46, "RPBE": 0.18}, {"member": "SiH₃CH₃(g) → SiH₂CH₃* + H*", "r²SCAN+rVV10": -0.66, "HSE06-D3(BJ)": -0.78, "rev-vdW-DF2": -0.57, "RPBE": 0.07}, {"member": "SiH₄(g) → SiH₃* + H*", "r²SCAN+rVV10": -0.45, "HSE06-D3(BJ)": -0.57, "rev-vdW-DF2": -0.38, "RPBE": 0.17}, {"member": "Si₂H₆(g) → Si₂H₅* + H*", "note": "Its own record lists a doubt.", "r²SCAN+rVV10": -0.64, "HSE06-D3(BJ)": -0.83, "rev-vdW-DF2": -0.59, "RPBE": 0.15}], "agreement": {"margin": 0.03, "all methods but RPBE": {"on_each_member's_sign": {"agree": 8, "disagree": 0}, "on_each_pair's_order": {"agree": 24, "disagree": 0, "too_close_to_tell": 4}}, "all methods": {"on_each_member's_sign": {"agree": 3, "disagree": 5}, "on_each_pair's_order": {"agree": 20, "disagree": 3, "too_close_to_tell": 5}}, "HSE06-D3(BJ) against r²SCAN+rVV10": {"on_each_member's_sign": {"agree": 8, "disagree": 0}, "on_each_pair's_order": {"agree": 24, "disagree": 0, "too_close_to_tell": 4}, "mean_difference": -0.119, "mean_absolute_difference_as_percent_of_the_mean_size": 15.0, "mean_absolute_difference_in_changes_between_members_as_percent_of_their_mean_size": 13.7}, "rev-vdW-DF2 against r²SCAN+rVV10": {"on_each_member's_sign": {"agree": 8, "disagree": 0}, "on_each_pair's_order": {"agree": 25, "disagree": 0, "too_close_to_tell": 3}, "mean_difference": 0.116, "mean_absolute_difference_as_percent_of_the_mean_size": 13.5, "mean_absolute_difference_in_changes_between_members_as_percent_of_their_mean_size": 17.7}, "RPBE against r²SCAN+rVV10": {"on_each_member's_sign": {"agree": 3, "disagree": 5}, "on_each_pair's_order": {"agree": 21, "disagree": 1, "too_close_to_tell": 6}, "mean_difference": 0.65, "mean_absolute_difference_as_percent_of_the_mean_size": 75.7, "mean_absolute_difference_in_changes_between_members_as_percent_of_their_mean_size": 15.7}}}, {"quantity": "the reaction energy, in eV", "methods_and_checks": ["Plane-wave PAW DFT on slabs in the DFT code, with no zero-point terms. A learned potential proposed the structures, r²SCAN+rVV10 converged them, and any other method is a single point on those. This sort of step missed our check against measurements. Against 3 measured activation energies of hydrides' and HCl's sticking on Si(001) and Ge(001), with zero-point terms added and the lowest of our mechanisms for each, r²SCAN+rVV10 was off by 0.33 eV on average (98% of their mean size), and too low in each. On the same structures the error was 0.26 eV (77%) in HSE06-D3(BJ), 0.21 eV (62%) in rev-vdW-DF2, 0.19 eV (57%) in RPBE. An apparent activation energy of sticking is only a rough measure of the saddle's energy from the gas. RPBE has no dispersion term, so can put a state that dispersion binds, as it does a large adsorbed molecule, far too high. The methods' agreement is therefore also counted without it."], "members": [{"member": "AsH₃(g) → AsH₂* + H*", "note": "Its own record lists a doubt. Its reaction energy is for the product in which AsH₂ goes to the Ge atom and H to the Si atom, and its other values are for a path on which AsH₂ goes to the Si atom and H to the Ge atom.", "r²SCAN+rVV10": -2.09, "HSE06-D3(BJ)": -2.16, "rev-vdW-DF2": -1.8, "RPBE": -1.41}, {"member": "BH₃(g) → BH₂* + H*", "note": "Its own record lists a doubt. In its lowest product a fragment is also bonded to a further atom of the surface, and other members may have missed such a form.", "r²SCAN+rVV10": -2.12, "HSE06-D3(BJ)": -2.03, "rev-vdW-DF2": -1.85, "RPBE": -1.45}, {"member": "GeH₄(g) → GeH₃* + H*", "note": "Its own record lists a doubt.", "r²SCAN+rVV10": -2.04, "HSE06-D3(BJ)": -2.11, "rev-vdW-DF2": -1.75, "RPBE": -1.35}, {"member": "PH₃(g) → PH₂* + H*", "r²SCAN+rVV10": -1.89, "HSE06-D3(BJ)": -1.94, "rev-vdW-DF2": -1.58, "RPBE": -1.18}, {"member": "SiH₂Cl₂(g) → SiHCl₂* + H*", "r²SCAN+rVV10": -2.11, "HSE06-D3(BJ)": -2.26, "rev-vdW-DF2": -1.83, "RPBE": -1.12}, {"member": "SiH₃CH₃(g) → SiH₂CH₃* + H*", "r²SCAN+rVV10": -1.99, "HSE06-D3(BJ)": -2.08, "rev-vdW-DF2": -1.7, "RPBE": -1.2}, {"member": "SiH₄(g) → SiH₃* + H*", "r²SCAN+rVV10": -1.91, "HSE06-D3(BJ)": -1.96, "rev-vdW-DF2": -1.6, "RPBE": -1.24}, {"member": "Si₂H₆(g) → Si₂H₅* + H*", "note": "Its own record lists a doubt.", "r²SCAN+rVV10": -2.24, "HSE06-D3(BJ)": -2.37, "rev-vdW-DF2": -1.92, "RPBE": -1.22}], "agreement": {"margin": 0.03, "all methods but RPBE": {"on_each_member's_sign": {"agree": 8, "disagree": 0}, "on_each_pair's_order": {"agree": 21, "disagree": 3, "too_close_to_tell": 4}}, "all methods": {"on_each_member's_sign": {"agree": 8, "disagree": 0}, "on_each_pair's_order": {"agree": 10, "disagree": 13, "too_close_to_tell": 5}}, "HSE06-D3(BJ) against r²SCAN+rVV10": {"on_each_member's_sign": {"agree": 8, "disagree": 0}, "on_each_pair's_order": {"agree": 21, "disagree": 2, "too_close_to_tell": 5}, "mean_difference": -0.065, "mean_absolute_difference_as_percent_of_the_mean_size": 4.3, "mean_absolute_difference_in_changes_between_members_as_percent_of_their_mean_size": 56.3}, "rev-vdW-DF2 against r²SCAN+rVV10": {"on_each_member's_sign": {"agree": 8, "disagree": 0}, "on_each_pair's_order": {"agree": 24, "disagree": 0, "too_close_to_tell": 4}, "mean_difference": 0.295, "mean_absolute_difference_as_percent_of_the_mean_size": 14.4, "mean_absolute_difference_in_changes_between_members_as_percent_of_their_mean_size": 14.3}, "RPBE against r²SCAN+rVV10": {"on_each_member's_sign": {"agree": 8, "disagree": 0}, "on_each_pair's_order": {"agree": 13, "disagree": 8, "too_close_to_tell": 7}, "mean_difference": 0.777, "mean_absolute_difference_as_percent_of_the_mean_size": 37.9, "mean_absolute_difference_in_changes_between_members_as_percent_of_their_mean_size": 112.5}}}]}